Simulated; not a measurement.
{"formula": "TiO2", "space_group": "I4_1/amd", "property": "the optical frequencies, with the atoms that move in each", "method": {"name": "lattice dynamics at Γ, starting from the crystal as relaxed in PBEsol", "program": "our DFT code", "run_in": "PBEsol", "as_run": ["Our DFT code calculated the vibrations at Γ by perturbation theory in PBEsol, for the relaxed crystal."], "in_general": "The harmonic frequencies at the zone centre of the primitive cell are calculated in the ground state's own method and magnetic order, for a metal or an insulator. They leave out the longitudinal shift, anharmonicity and the rest of the zone, so they can't show that a crystal is stable. Against 15 or more crystals' measurements, r²SCAN's and HSE06's highest frequency was typically 2 or 3% off, more if soft. Our DFT code gives the force constants, or VASP the forces on displaced atoms, from which our own scripts take them. The scripts impose the crystal's symmetry and the acoustic sum rule, and find the modes."}, "notes": ["Our DFT code calculated the vibrations at Γ by perturbation theory in PBEsol, for the relaxed crystal."], "values": {"lowest_optical_vibration_at_Γ_in_cm⁻¹": 133, "highest_vibration_at_Γ_without_the_longitudinal_shift_in_cm⁻¹": 618}, "structure": {"origin_choice": 2, "cell": {"a": 3.77, "c": 9.553}, "sites": [["Ti", "4a", 0, 0.75, 0.125], ["O", "8e", 0, 0.25, 0.0825]], "relaxed_in": "PBEsol", "starting_structure": "a measured one from the Crystallography Open Database"}, "notes_on_the_results": {"notes": ["Optical vibrations at Γ in cm⁻¹, each with the element that has the largest share of its kinetic energy: 133 (×2, 99% Ti), 169 (×2, 99% O), 227 (×2, 62% O), 328 (60% O), 373 (99% Ti), 418 (×2, 98% O), 490 (99% O), 512 (100% O), 537 (100% O), 618 (×2, 100% O). In a polar crystal these are the transverse frequencies.", "Each element's frequency in cm⁻¹, if one of its atoms moved in every primitive cell, all in step, with the other atoms held, as a root mean square over sites and directions: Ti 211 and O 416. That leaves out the forces between an atom and its own copies, the nearest 3.8 Å away, so an atom that moved alone could be far faster. The root mean square of all the frequencies at Γ, with the three acoustic ones as zero, is 361 cm⁻¹."]}, "run_times": {"this_calculation": ["Our DFT code, PBEsol DFPT Γ-point phonons with their ground state (6 atoms, 200 k-points): 16 s on 4 vCPUs (Intel Xeon)."]}}